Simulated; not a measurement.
{"formula": "Ti3Fe8Pt", "space_group": "P3m1", "property": "electric field gradients and quadrupole couplings", "method": {"name": "r²SCAN", "program": "dft", "known_error": "These runs use the DFT code's usual PAW data, as the ground state did."}, "notes": ["The gradients are for atoms at rest. Vzz is the tensor's principal value of largest size. A coupling is the size of eQVzz/h, for the isotope's tabulated quadrupole moment Q (Stone, IAEA, INDC(NDS)-0833, 2021). A site's number counts its element's sites in the structure's order.", "Spin–orbit coupling is left out, which can move the gradients at and beside Pt. In our tests it moved some heavy elements' by next to nothing, and Bi's in Bi₂Se₃ by over half.", "We haven't compared a gradient at Pt with measurement, so the known error doesn't cover it.", "The gradients are those of the magnetic state, whose order, uneven filling of the orbitals or slight distortion can give a site a gradient or an asymmetry that the structure's symmetry forbids. Where it makes a site's atoms differ, the largest is given. An NQR line leaves out the hyperfine field of that order, which would split it.", "The remaining notes are on the crystal's structure and ground state.", "r²SCAN puts the magnetic metals Cr, Fe and Co too low in energy beside many of their compounds, so one that has been made can seem unstable, most of all where that element is among its competing phases.", "r²SCAN can give a metal moments that are too large, or that the real one lacks, and can choose the wrong order."], "structure": {"cell": {"a": 4.822, "c": 7.836}, "sites": [["Ti", "1a", 0, 0, 0], ["Ti", "1a", 0, 0, 0.3906], ["Ti", "1b", "1/3", "2/3", 0.5284], ["Fe", "1c", "2/3", "1/3", 0.4496], ["Fe", "1c", "2/3", "1/3", 0.9508], ["Fe", "3d", 0.4975, 0.5025, 0.2014], ["Fe", "3d", 0.8355, 0.1645, 0.6995], ["Pt", "1b", "1/3", "2/3", 0.8953]], "relaxed_in": "r²SCAN", "starting_structure": "a calculated one, made by putting other elements into a structure from the Materials Project or the Crystallography Open Database and relaxing it with the learned potential PET-OMat"}, "values": {"sites": {"Ti1": {"Vzz_1e21_V_per_m2": 0.77, "asymmetry": 0.0, "isotope": "49Ti", "quadrupole_coupling_size_MHz": 4.61, "highest_NQR_line_MHz": 0.987}, "Ti2": {"Vzz_1e21_V_per_m2": -0.2, "asymmetry": 0.0, "isotope": "49Ti", "quadrupole_coupling_size_MHz": 1.19, "highest_NQR_line_MHz": 0.255}, "Ti3": {"Vzz_1e21_V_per_m2": -0.16, "asymmetry": 0.0, "isotope": "49Ti", "quadrupole_coupling_size_MHz": 0.961, "highest_NQR_line_MHz": 0.206}, "Fe1": {"Vzz_1e21_V_per_m2": -7.66, "asymmetry": 0.0}, "Fe2": {"Vzz_1e21_V_per_m2": -6.02, "asymmetry": 0.0}, "Fe3": {"Vzz_1e21_V_per_m2": -6.57, "asymmetry": 0.39}, "Fe4": {"Vzz_1e21_V_per_m2": -5.34, "asymmetry": 0.5}, "Pt": {"Vzz_1e21_V_per_m2": -1.09, "asymmetry": 0.0, "Vzz_axis": "along c (towards a neighbouring Ti)"}}}, "ground_state": {"method": "r²SCAN", "program": "dft", "energy_above_hull_meV_per_atom": 55, "magnetic_order": "ferrimagnetic"}, "notes_on_the_results": {"notes": ["By Löwdin's projections in the DFT code, Pt's d orbitals hold 8.98 electrons, and dxy + dx²−y² − (dxz + dyz)/2 − dz² is +0.01, with z along the axis of Vzz. These counts move charge from anions to cations, so they compare only between sites with like neighbours, and to about 0.03 electron. A positive imbalance makes Vzz more positive, but uneven p orbitals, which aren't counted, often outweigh it.", "The gradient at Pt is what is left of large parts that cancel.", "At Ti1, Ti2, Ti3, Fe1, Fe2, Fe3 and Fe4, a coarser mesh of k-points may change the gradient by up to a quarter, or by 0.04 × 10²¹ V/m² where it is small."]}, "run_times": {"this_property": ["r²SCAN single point with electric field gradients (12 atoms, 1,352 k-points, spin-polarised): 3.0 min on 16 vCPUs (Intel Xeon).", "r²SCAN single point with electric field gradients on a coarser k-mesh as a check (12 atoms, 700 k-points, spin-polarised): 4.8 min on 4 vCPUs (Intel Xeon).", "r²SCAN single point (12 atoms, 700 k-points, spin-polarised): 79 s on 16 vCPUs (Intel Xeon).", "Together these used 89 vCPU-minutes."]}}